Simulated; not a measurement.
{"formula": "La2Mo3O12", "space_group": "C2/c", "property": "spin–orbit splittings at the band edges", "method": {"name": "r²SCAN with spin–orbit coupling", "program": "dft", "known_error": "In our tests on 11 semiconductors with no atom heavier than tellurium, r²SCAN's split-off energies were typically 5% under the measured ones (in Carrier and Wei, arXiv:cond-mat/0403409), while its gaps are usually too narrow, and its spin splittings have had only one test against measurement (Sakano et al., arXiv:1205.3005)."}, "notes": ["The bands, and so the gap, were made self-consistent with spin–orbit coupling, with no atom moved.", "The crystal has an inversion, which with time reversal keeps every level twofold, so no band's spins are split.", "Coordinates of k are in the reciprocal axes of the conventional cell.", "The remaining notes are on the crystal's structure and ground state.", "In a wide-gap oxide of Ti, V, Nb, Ta, Mo or W, the gap in r²SCAN is typically 0 to 15% below the measured edge of absorption, by our tests."], "structure": {"cell": {"a": 7.594, "b": 11.909, "c": 12.035, "beta": 108.26}, "sites": [["La", "8f", 0.1706, 0.1236, 0.0908], ["Mo", "4e", 0, 0.8751, 0.25], ["Mo", "8f", 0.1656, 0.3708, 0.5746], ["O", "8f", 0.0169, 0.447, 0.9007], ["O", "8f", 0.0621, 0.2748, 0.4616], ["O", "8f", 0.1203, 0.2036, 0.8797], ["O", "8f", 0.157, 0.0442, 0.4576], ["O", "8f", 0.1622, 0.0385, 0.7168], ["O", "8f", 0.232, 0.1978, 0.291]], "relaxed_in": "r²SCAN", "starting_structure": "a calculated one from the Materials Project"}, "values": {"r²SCAN_gap_without_the_coupling_eV": 4.03, "r²SCAN_gap_with_the_coupling_eV": 4.03, "valence_top_at": "Γ", "conduction_bottom_at": "near k = (0, 0.83, 0)", "valence_spin_splitting_meV": 0, "valence_spin_splitting_coefficient_α_eV_Å": 0, "conduction_spin_splitting_meV": 0, "conduction_spin_splitting_coefficient_α_eV_Å": 0}, "measured": ["Measured: band gap 3.6 eV (crystalline La2Mo3O12 with isolated MoO4 tetrahedra, powder, diffuse reflectance)."], "ground_state": {"method": "r²SCAN", "program": "dft", "energy_above_hull_meV_per_atom": 0, "magnetic_order": "none"}, "notes_on_the_results": {"notes": ["Without the coupling, neither edge is a threefold level that lies clear of the other bands, so no split-off energy is given."]}, "run_times": {"this_property": ["r²SCAN+SOC single point with band energies (34 atoms, 18 k-points, with a search for the band edges over many further k-points): 58 s on 16 vCPUs (Intel Xeon)."]}}